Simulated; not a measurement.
{"formula": "Na2Mo2O7", "space_group": "Cmce", "property": "band gap under pressure", "method": {"name": "r²SCAN, from cells of slightly less and more volume with the shape and atoms relaxed, at 0 K", "program": "dft", "known_error": "In our tests of r²SCAN on nine mostly stiff crystals without moments, the gap's dE/d ln V was on average 1.0 eV from the measured one and its dE/dP 7 meV per GPa, though a soft crystal's error per GPa can be many times that."}, "notes": ["The remaining notes are on the crystal's structure and ground state.", "In a wide-gap oxide of Ti, V, Nb, Ta, Mo or W, the gap in r²SCAN is typically 0 to 15% below the measured edge of absorption, by our tests."], "caution": "Some of these results are doubtful; see the notes after them.", "structure": {"cell": {"a": 7.178, "b": 11.849, "c": 14.745}, "sites": [["Na", "8d", 0.2475, 0, 0], ["Na", "8f", 0, 0.1775, 0.1552], ["Mo", "8e", 0.25, 0.416, 0.25], ["Mo", "8f", 0, 0.2473, 0.9159], ["O", "8f", 0, 0.1243, 0.7184], ["O", "8f", 0, 0.1233, 0.4714], ["O", "8f", 0, 0.1394, 0.9981], ["O", "16g", 0.2001, 0.0063, 0.1619], ["O", "16g", 0.2015, 0.2334, 0.8455]], "relaxed_in": "r²SCAN", "starting_structure": "a calculated one from the Materials Project"}, "values": {"gap_slope_with_pressure_meV_per_GPa": 5.8, "gap_slope_with_log_volume_eV": -0.27, "least_direct_gap_slope_with_log_volume_eV": -0.26, "hydrostatic_bulk_modulus_GPa": 46.5}, "ground_state": {"method": "r²SCAN", "program": "dft", "energy_above_hull_meV_per_atom": 0, "band_gap_eV": 3.53, "magnetic_order": "none"}, "notes_on_the_results": {"notes": ["With 2% less and more volume (steps of 0.02 in ln V), and the shape and atoms relaxed, the pressure changes by +0.99 and −0.87 GPa, which is a bulk modulus of 46.5 GPa. Each 1% of volume changes a by 0.10%, b by 0.40% and c by 0.50%.", "The r²SCAN gap changes by +6 meV when squeezed and by −5 meV when stretched, so dE/d ln V is −0.27 eV and dE/dP is 5.8 meV per GPa.", "The gap stays direct, so the least direct gap has nearly the same slope.", "A slope of under 1 eV in the volume is within the method's error, so even its sign is unsure.", "The remaining notes are on the crystal's structure and ground state.", "Learned potentials relaxed some other structures of this formula and put them higher, and DFT didn't calculate them, so one may still be lower."]}, "run_times": {"this_property": ["r²SCAN relaxation in a fixed cell, 6 runs (44 atoms, 64 k-points): from 18 s (1 step) to 94 s (5 steps) on 16 vCPUs, summing to 4.6 min.", "r²SCAN single point with band energies, 3 runs (44 atoms, 16 k-points): from 13 s (bands at 26 k-points) to 33 s (bands at 38 k-points) on 16 vCPUs, summing to 62 s.", "Together these used 90 vCPU-minutes."]}}